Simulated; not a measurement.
{"step": "Ru(PF3)5* → Ru(PF3)4* + PF3*", "covered_by": "O*, 12 in the cell, or 7.5 a nm²", "face": "Ru(0001)", "about": "Part of a network of reactions for the thermal atomic layer deposition of Ru on itself. The slab was cut from the crystal at rev-vdW-DF2's lattice (a = 2.711, c = 4.276 Å), and is 6.4 Å thick, with its lowest 50% of atoms held. In rev-vdW-DF2's tests of this slab with Cl, CO and an adatom, a finer k-mesh than the energies' moved an energy of adsorption by up to 0.01 eV (0.5%), a wider cell (where the site was the same) by 0.01 eV (0.6%), and more held layers by 0.07 eV (3.3%), where the percentages are of those energies' mean size.", "method": "Plane-wave PAW DFT in our DFT code. rev-vdW-DF2 made the structures and vibrations, from starts that learned potentials proposed, and r²SCAN+rVV10, optB88-vdW and RPBE are single points on those structures. optB88-vdW is close kin to rev-vdW-DF2, so their agreement shows little. RPBE has no dispersion, so it binds large fragments too weakly, to the slab and to each other. A star marks what is adsorbed. Energies are electronic, with no zero-point energy unless they say so. PET-MAD ran with D3 dispersion. The slab is Ru100, with its lowest 50 atoms held, in a cell of 1.59 nm² by 27.5 Å, with a dipole correction. Its k-mesh is 2×2 shifted for structures and 3×3 shifted for energies, which are extrapolated from a Gaussian smearing of 0.2 eV. Each energy had a search for lower electronic states. rev-vdW-DF2's also tested for a magnet, and the other methods have spin only where it found one. In a bond or a structure the slab's atoms are marked (s) and the layer's (l), and z is from the slab's highest atom under the layer alone. Atoms count as bonded within 1.22 times the sum of their covalent radii plus 0.1 Å, and hollows of different stacking aren't told apart. Wavenumbers are with the slab held still, so by the reduced mass the stretch of a bond to one of its atoms is too low, by up to about half where that atom is much the lighter. The layer is held still too, so the stretch of a heavy atom's bond to one of its light atoms can be several times too low. The layer's copies are spectators, and whatever the equation names is added to them. Every structure has that same count, which stay whole on the slab but are arranged anew, and its energy is taken against the layer alone, as its own search arranged it, which needn't be the lowest way. What is added can squeeze the spectators into the rest of a small cell, which can cost more than on a wide face at this coverage. Only a metal atom that is added, bare or in a complex, may bond to spectators, and not if one of its ligands is their like. Any other bond to one counts as another species, and so as another step. Whether such a layer would form, or last at a process's temperature, isn't tested here. Each reactant and product is at its lowest found, in a cell of its own with the whole layer. But Ru(PF3)5* was sought by landing the free molecule, so a lower form may lie behind a barrier. A path may pass through such a form, and the values still count from the given one.", "the_layer_alone_in_rev-vdW-DF2": {"copies_by_their_bonds": {"O to 3 Ru": 12}}, "search": "The learned potential PET-MAD began 18 scans and 40 guesses with the bonds half made, tried tops in 112 further arrangements of the spectators, and refined the lowest. DFT tried 2 of its lowest paths, and a lower one may exist. Moves between sites, of the spectators too, are taken to be faster than the step.", "known_errors": ["Against 15 barriers of small molecules on Ru, Rh, Ir and NiAl, derived from measurements (three are those of functionals that match molecular beams, one of them RPBE), the mean absolute error was 0.41 eV (46% of the mean size) in rev-vdW-DF2, 0.50 (55%) in r²SCAN+rVV10, 0.35 (39%) in optB88-vdW and 0.16 (18%) in RPBE. On average rev-vdW-DF2 put the 7 from the gas 0.56 eV (77%) too low, the 5 splittings on the surface 0.29 eV (31%) too low and the 3 recombinations 0.28 eV (22%) too high. In rev-vdW-DF2, 29 differences between them of over 0.2 eV (0.87 on average) were 58% off, and 86% had the right sign. So rev-vdW-DF2 missed our pass mark (0.2 eV and 25%, with differences under 50% off and 85% right in sign). RPBE met it. Trends between faces are barely tested. No measured case had a halogen, a precursor or a large ligand, or was on Mo or a silicide.", "In all 26 whole reactions that were checked against tabulated enthalpies (of metal halides, carbonyls and RuO₄), all four methods put the way from the gaseous precursor to the film too far uphill, by a mean 1.6 to 1.9 eV a molecule (47% to 57% of the mean size). Their spread doesn't show this error, and how it's shared among the steps is unknown.", "That check is of clean faces. Among spectators only two values were checked, water's binding among O on Ru and CO's barrier to burning among O on Rh (with 0.44 of a layer, against the measured 0.5), and the mean absolute error was 0.18 eV (20% of the mean size) in rev-vdW-DF2, 0.33 (37%) in r²SCAN+rVV10, 0.18 (21%) in optB88-vdW and 0.27 (30%) in RPBE. These are too few for a pass.", "A lower arrangement may exist. A fragment that is no step's reactant has seldom had such a start.", "Of 161 random states and tops on covered faces, a search twice as long from another seed found one lower by over 0.1 eV for 29 (18%), by 1.12 eV at most, and only a higher one for 25. It found one for 1 of the 2 that had none.", "In 14 random cases with no spin in the narrower cells, VASP's r²SCAN+rVV10 gave the saddles' heights over their two ends within 0.008 eV of this program's on average (1.0% of their mean size), and 0.04 eV at worst."], "outcome": "The top is a saddle that was converged on DFT's forces, with a negative curvature along its mode. DFT relaxations from its two sides gave the structures before and after it. Those could stop at 0.05 eV/Å, so either may be a shelf and no true minimum.", "top_above_the_reactants_eV": {"covered": {"rev-vdW-DF2": 0.98, "r²SCAN+rVV10": 0.92, "optB88-vdW": 0.83, "RPBE": 2.0, "range": "1.17 eV, 99% of their mean size (0.15 eV without RPBE)"}, "clean": {"rev-vdW-DF2": 0.44, "r²SCAN+rVV10": 0.15, "optB88-vdW": 0.4, "RPBE": 1.64}}, "top_above_the_free_molecule_eV": {"covered": {"rev-vdW-DF2": 0.3, "r²SCAN+rVV10": -0.07, "optB88-vdW": -0.17, "RPBE": 2.46, "range": "2.63 eV, 351% of their mean size (0.47 eV without RPBE)", "signs": "differ"}, "clean": {"rev-vdW-DF2": -0.07, "r²SCAN+rVV10": -0.64, "optB88-vdW": -0.34, "RPBE": 2.06}}, "top_above_the_products_eV": {"covered": {"rev-vdW-DF2": 2.26, "r²SCAN+rVV10": 2.78, "optB88-vdW": 1.9, "RPBE": 1.3, "range": "1.48 eV, 72% of their mean size (0.88 eV without RPBE)"}, "clean": {"rev-vdW-DF2": 3.29, "r²SCAN+rVV10": 3.59, "optB88-vdW": 3.07, "RPBE": 2.79}}, "reaction_energy_eV": {"covered": {"rev-vdW-DF2": -1.27, "r²SCAN+rVV10": -1.87, "optB88-vdW": -1.07, "RPBE": 0.69, "range": "2.56 eV, 209% of their mean size (0.80 eV without RPBE)", "signs": "differ, but only by RPBE's"}, "clean": {"rev-vdW-DF2": -2.85, "r²SCAN+rVV10": -3.44, "optB88-vdW": -2.67, "RPBE": -1.14}}, "rise_of_the_top_from_the_clean_face_eV": {"rev-vdW-DF2": 0.37, "r²SCAN+rVV10": 0.57, "optB88-vdW": 0.17, "RPBE": 0.4, "range": "0.40 eV, 106% of their mean size (0.40 eV without RPBE)", "signs": "agree"}, "rates": {"about": "By transition-state theory, at kT/h over the highest in free energy of the top and the two sides, with no tunnelling, diffusion or count of equivalent paths. Where two fragments meet, a constant is per site, and is to be multiplied by both coverages. The adsorbate's atoms vibrate harmonically on a rigid slab, with imaginary modes and those under 50 cm⁻¹ raised to that, which understates the entropy of what is loosely bound. They leave out the layer's own vibrations and the entropy of its arrangements.", "°C": [200, 300, 400], "forward": {"rev-vdW-DF2_zero_point_change_to_the_top_eV": -0.03, "rev-vdW-DF2_prefactor_over_the_top_at_300_°C_per_s": "2.1e+12", "log10_rate_constant_per_s": {"rev-vdW-DF2": [2.1, 3.9, 5.2], "r²SCAN+rVV10": [2.8, 4.5, 5.7], "optB88-vdW": [3.8, 5.3, 6.4], "RPBE": [-8.7, -5.0, -2.4], "range": [12.5, 10.3, 8.8], "range_without_RPBE": [1.7, 1.4, 1.2]}}, "backward": {"rev-vdW-DF2_zero_point_change_to_the_top_eV": -0.02, "rev-vdW-DF2_prefactor_over_the_top_at_300_°C_per_s": "2.4e+14", "log10_rate_constant_per_s": {"rev-vdW-DF2": [-9.5, -5.2, -2.3], "r²SCAN+rVV10": [-15.1, -9.9, -6.2], "optB88-vdW": [-5.7, -2.1, 0.4], "RPBE": [0.7, 3.1, 4.8], "range": [15.8, 13.0, 11.0], "range_without_RPBE": [9.4, 7.8, 6.6]}}, "from_the_gas": {"about": "Of an ideal gas that is trapped at every collision, and then either leaves or takes this step, on 15 sites a nm². It assumes a free way to where the path begins, which may be a ready hole in the layer, so the real chance may be orders of magnitude lower.", "collisions_per_site_and_s_at_10_Pa": [3500.0, 3200.0, 2900.0], "log10_chance_per_collision_if_the_way_in_is_free": {"rev-vdW-DF2": [-9.1, -8.4, -7.8], "r²SCAN+rVV10": [-5.2, -5.2, -5.1], "optB88-vdW": [-4.1, -4.3, -4.3], "RPBE": [-32.1, -27.4, -24.0], "range": [28.0, 23.1, 19.7], "range_without_RPBE": [5.0, 4.1, 3.5]}}}, "in_rev-vdW-DF2": {"apart": {"Ru(PF3)5*": "no bond to the slab", "Ru(PF3)4*": "Ru to 3 Ru; F to 1 Ru (×2); P to 1 Ru", "PF3*": "P to 1 Ru"}, "along_the_path": {"before": {"eV_against_the_top_on_the_structures_mesh": -0.98, "parting_Ru1–P7_Å": 2.23, "bonded": "no bond to the slab"}, "top": {"eV_against_the_top_on_the_structures_mesh": 0.0, "parting_Ru1–P7_Å": 3.21, "bonded": "no bond to the slab; Ru to a spectator's O"}, "after": {"eV_against_the_top_on_the_structures_mesh": -1.31, "parting_Ru1–P7_Å": 4.39, "bonded": "P to 1 Ru; Ru to a spectator's O"}}, "at_the_top": {"bonds_to_the_slab_Å": "none, and the nearest contact is 2.88 Å", "own_bonds_Å": {"Ru1–P3": 2.21, "F2–P3": 1.57, "P3–F4": 1.57, "P3–F5": 1.57, "F6–P7": 1.59, "P7–F8": 1.6, "P7–F9": 1.62, "Ru1–P11": 2.25, "F10–P11": 1.58, "P11–F12": 1.57, "P11–F13": 1.57, "Ru1–P15": 2.29, "F14–P15": 1.57, "P15–F16": 1.57, "P15–F17": 1.56, "Ru1–P19": 2.31, "F18–P19": 1.56, "P19–F20": 1.57, "P19–F21": 1.56}, "bader_charge_e": 0.42, "bader_charges_e": {"Ru1": 0.26, "F2": -0.78, "P3": 2.42, "F4": -0.78, "F5": -0.79, "F6": -0.79, "P7": 2.27, "F8": -0.79, "F9": -0.8, "F10": -0.8, "P11": 2.43, "F12": -0.79, "F13": -0.78, "F14": -0.8, "P15": 2.44, "F16": -0.79, "F17": -0.78, "F18": -0.8, "P19": 2.43, "F20": -0.78, "F21": -0.78}, "work_function_eV": {"the_layer_alone": 6.06, "with_it": 5.46}, "wavenumbers_cm-1": "55i 16 22 28 38 42 45 52 54 59 63 66 73 80 82 89 91 96 105 116 129 165 170 178 184 186 197 204 207 214 275 280 298 315 331 342 343 354 356 366 377 380 384 449 470 474 484 506 692 763 791 801 812 814 822 837 839 844 849 870 877 880 888", "to_the_nearest_spectators_Å": ["Ru1–O(l) 2.25", "F14–O(l) 2.96", "F18–O(l) 2.99"], "structure_Å": "Ru1 0.00 0.00 3.63; F2 1.51 1.03 6.40; P3 0.14 0.67 5.73; F4 -0.38 -0.31 6.85; F5 -0.68 1.94 6.18; F6 -0.45 3.70 3.60; P7 0.91 3.04 3.11; F8 1.67 3.01 4.51; F9 1.62 4.42 2.65; F10 -1.43 -2.98 2.97; P11 -0.50 -2.17 3.95; F12 0.66 -3.23 4.13; F13 -1.29 -2.50 5.28; F14 -3.23 -0.06 2.81; P15 -2.20 0.60 3.79; F16 -2.86 0.16 5.14; F17 -2.72 2.07 3.77; F18 2.96 -1.50 2.84; P19 2.26 -0.45 3.76; F20 2.67 -1.09 5.14; F21 3.31 0.70 3.70; O(l) -0.22 -0.13 1.40; O(l) -5.66 -0.04 1.11; O(l) 5.10 -0.21 1.21"}}, "notes": ["Some of the clean face's values are from a cell of another width.", "On the clean face, the saddle's mode hardly changes the reacting Ru–P distance, so it's mainly another motion, such as a turn, a slide or an approach to the slab.", "In RPBE the reactant lies above the free molecule at this structure, so barriers and rates from that state mean little there."], "doubts": ["Some of these results are doubtful; see the notes after them."], "notes_on_the_results": {"doubts": ["In rev-vdW-DF2 1 of 5 starts of Ru(PF3)4* didn't stay as they were. The lowest of those became Ru(PF3)3* + PF3*, 0.53 eV below the given state, which may be short-lived.", "In rev-vdW-DF2 4 of 5 starts of Ru(PF3)4* on the clean face didn't stay as they were. The lowest of those became Ru(PF2)2(PF3)2* + 2 F*, 1.33 eV below the given state, which may be short-lived."]}, "run_times": ["a search for a fragment's layers with the learned potential PET-MAD (137 atoms): 3,325 s on 16 vCPUs (AMD EPYC).", "anneals by molecular dynamics, and relaxations with a learned potential, and not DFT (112 atoms): 113 s on one shared H100.", "relaxations with a learned potential, and not DFT (112 atoms): 1 s on one shared H100.", "rev-vdW-DF2 relaxation of a slab in our DFT code, 4 runs (112 atoms): 83 to 99 s each on 16 vCPUs (AMD EPYC).", "rev-vdW-DF2 single point on a slab in our DFT code, with a search for lower electronic states, 3 runs (112 atoms): 66 to 700 s each on 16 vCPUs (AMD EPYC).", "a search for a fragment's poses with the learned potential PET-MAD (121 atoms): 1,424 s on 16 vCPUs (AMD EPYC).", "a search for a step's saddles with the learned potential PET-MAD, 2 runs (121 to 133 atoms): 2,306 to 6,199 s each on 16 vCPUs (AMD EPYC, Intel Xeon).", "a search for a fragment's poses among spectators with the learned potential PET-MAD (133 atoms): 854 s on 16 vCPUs (Intel Xeon).", "rev-vdW-DF2 search for a saddle and its ends in our DFT code, with the learned potential PET-MAD choosing the steps (133 atoms): 12,483 s on 16 vCPUs (Intel Xeon).", "r²SCAN+rVV10 single point on a slab in our DFT code, with a search for lower electronic states, 2 runs (112 to 133 atoms): 380 to 411 s each on 16 vCPUs (AMD EPYC).", "optB88-vdW single point on a slab in our DFT code, with a search for lower electronic states, 2 runs (112 to 133 atoms): 93 to 238 s each on 16 vCPUs (AMD EPYC).", "RPBE single point on a slab in our DFT code, with a search for lower electronic states, 2 runs (112 to 133 atoms): 111 to 120 s each on 16 vCPUs (AMD EPYC).", "a run of our DFT code that needed more memory (133 atoms): 605 s on 16 vCPUs (Intel Xeon).", "rev-vdW-DF2 single point on a slab in our DFT code, with a search for lower electronic states (133 atoms): 689 s on 32 vCPUs (AMD EPYC).", "rev-vdW-DF2 force constants of an adsorbate by finite differences in our DFT code, 4 runs (133 atoms): 1,172 to 2,502 s each on 16 vCPUs (AMD EPYC, Intel Xeon)."]}